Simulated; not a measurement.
{"formula": "CsKTeF6", "space_group": "P3", "property": "effective masses", "method": {"name": "r²SCAN without spin–orbit coupling or phonons, as the bare bands' conductivity masses, averaged over each edge's carriers at 300 K", "program": "The DFT code and BoltzTraP2 26.3.1", "known_error": "We have no test on bands as narrow as its holes', whose masses depend strongly on the functional, and whose real carriers often hop as small polarons, while in our tests the electrons' masses of 12 semiconductors were 8% off HSE06's."}, "notes": ["A carrier's mass is the harmonic mean over directions.", "The distance to the next band is the least at one k-point, among the states within 0.1 eV of the edge.", "A density-of-states mass gives the effective density of states at 300 K, and can lie under the conductivity mass where a band isn't parabolic.", "Spin–orbit coupling on its heavy atoms can change the masses markedly.", "Values are capped at 50 mₑ. A heavier mass is only rough, and the interpolation's noise can make it far too light.", "The remaining notes are on the crystal's structure and ground state.", "The gap of a halide in r²SCAN is typically 25 to 35% too narrow, by our tests.", "With spin–orbit coupling a gap in r²SCAN is usually too narrow, so it needn't be nearer the real one than the gap without."], "values": {"electron_mass_mₑ": 1.5, "electron_masses_by_direction_mₑ": {"in the ab plane": 1.8, "along c": 1.1}, "electron_density_of_states_mass_mₑ": 2.9, "effective_density_of_conduction_states_at_300_K_per_cm3": 1.2e+20, "conduction_bottom_at": "M", "distance_to_the_next_conduction_band_eV": 0.29, "hole_mass_mₑ": 17, "hole_masses_by_direction_mₑ": {"in the ab plane": "over 50", "along c": 7.2}, "hole_density_of_states_mass_mₑ": 12, "effective_density_of_valence_states_at_300_K_per_cm3": 1.1e+21, "valence_top_at": "A", "distance_to_the_next_valence_band_eV": 1.6}, "structure": {"cell": {"a": 6.729, "c": 4.592}, "sites": [["Cs", "1a", 0, 0, 0], ["K", "1b", "1/3", "2/3", 0.3734], ["Te", "1c", "2/3", "1/3", 0.4194], ["F", "3d", 0.3333, 0.043, 0.53], ["F", "3d", 0.4726, 0.3773, 0.138]], "relaxed_in": "r²SCAN", "starting_structure": "a calculated one from the Alexandria database"}, "ground_state": {"method": "r²SCAN", "program": "dft", "energy_above_hull_meV_per_atom": 32, "magnetic_order": "none"}, "notes_on_the_results": {"notes": ["Holes, whose edge lies at A: 52 mₑ in the ab plane and 7.21 along c, with a harmonic mean of 16.9. Their density-of-states mass, with all bands and valleys, is 12.2 mₑ. At the edge's own wavevector, the next band lies 1.77 eV lower. Among the states within 0.1 eV of the edge, that vertical distance falls to about 1.60 eV."]}, "run_times": {"this_property": ["r²SCAN single point with band energies (9 atoms, 48 k-points, bands at 58 k-points): 16 s on 4 vCPUs (Intel Xeon).", "r²SCAN single point with band energies, 4 runs (9 atoms, 48 k-points): from 12 s to 39 s (both of those: bands at 320 k-points) on 16 vCPUs (Intel Xeon), summing to 88 s.", "BoltzTraP2, band interpolation and Boltzmann transport (9 atoms, 3 bands, 572 irreducible k-points): 5 s on 4 vCPUs (Intel Xeon).", "Together these used 25 vCPU-minutes."]}}